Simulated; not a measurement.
{"material": "amorphous Fe₅₂Co₃₄B₁₄", "nominal_atomic_percent": {"B": 14.0, "Co": 34.0, "Fe": 52.0}, "how_its_cells_were_made": "The learned potential PET-OMat-S 1.0 cooled 4 melts of about 100 atoms (starting temperature 2600 to 2800 K) at 71 to 77 K/ps, with its pressure corrected to DFT's, to 45% of their starting temperature, and then to 300 K in a few ps. VASP, in r²SCAN at one k-point, with collinear spin from a ferromagnetic start, then relaxed each glass's atoms and volume at 0 K. So fast a quench leaves more disorder than a real glass has, and the composition may really crystallise or unmix.", "cell": "Number 1 of 4. One cell's values scatter about the glass's.", "atoms_in_the_cell": {"B": 14, "Co": 34, "Fe": 52}, "structure": {"method": "A learned potential's quench, relaxed in r²SCAN by VASP.", "cubic_cell_side_angstrom": 10.225, "positions_angstrom": {"B": [[3.89, 1.11, 7.11], [9.41, 1.57, 6.72], [7.51, 6.43, 6.67], [4.71, 6.47, 4.91], [0.41, 1.1, 1.44], [3.08, 8.63, 0.01], [3.21, 3.06, 3.29], [3.41, 1.94, 10.09], [5.69, 1.15, 1.66], [6.77, 10.11, 8.36], [4.43, 0.71, 5.52], [10.16, 10.1, 0.13], [6.7, 3.28, 8.72], [6.09, 6.34, 1.39]], "Co": [[3.16, 9.34, 6.41], [3.97, 4.84, 6.03], [8.57, 9.26, 9.35], [8.45, 3.64, 1.61], [0.85, 4.59, 9.15], [9.36, 5.21, 7.28], [1.01, 8.78, 6.82], [3.15, 9.48, 2.74], [4.54, 8.61, 4.51], [9.58, 8.42, 4.98], [8.61, 10.13, 1.66], [1.63, 4.34, 6.85], [2.4, 1.83, 1.77], [2.43, 0.42, 4.7], [5.26, 3.53, 7.23], [1.76, 9.91, 0.84], [9.1, 1.64, 0.13], [0.04, 0.53, 5.19], [4.37, 5.39, 1.42], [8.31, 10.11, 3.97], [0.31, 5.74, 0.88], [8.65, 3.96, 9.36], [2.93, 0.13, 8.74], [0.22, 6.84, 3.19], [6.75, 2.55, 0.43], [7.01, 1.87, 2.9], [3.43, 5.39, 8.2], [8.06, 1.79, 5.25], [10.2, 2.85, 8.0], [5.14, 6.62, 9.61], [8.02, 3.87, 4.11], [2.19, 4.66, 2.29], [7.77, 3.54, 6.8], [6.32, 5.31, 5.43]], "Fe": [[7.03, 8.08, 5.36], [8.33, 5.96, 1.98], [0.43, 9.72, 2.93], [8.48, 6.09, 4.73], [5.11, 8.97, 9.36], [1.57, 1.44, 6.78], [10.05, 3.35, 5.53], [10.17, 0.24, 8.13], [8.16, 9.93, 6.68], [1.29, 1.67, 9.66], [6.06, 6.85, 3.33], [2.82, 6.9, 5.99], [5.84, 2.96, 4.77], [3.39, 2.59, 5.47], [5.17, 1.37, 8.98], [9.19, 7.63, 7.17], [0.54, 6.3, 5.51], [6.38, 4.4, 2.51], [2.64, 6.36, 10.2], [4.44, 1.23, 3.44], [0.43, 3.26, 1.13], [9.39, 1.93, 3.04], [1.33, 2.33, 3.82], [6.86, 5.03, 0.12], [2.62, 3.86, 0.17], [6.79, 0.18, 0.25], [8.22, 8.06, 3.02], [7.14, 7.92, 0.72], [4.85, 3.93, 9.58], [1.86, 7.7, 1.75], [0.98, 8.41, 9.37], [10.13, 4.49, 3.28], [1.69, 8.38, 4.41], [3.26, 6.73, 3.41], [9.72, 8.06, 1.06], [7.94, 1.62, 8.41], [3.04, 2.83, 8.15], [3.21, 7.88, 8.26], [4.41, 4.64, 3.75], [1.14, 6.52, 7.94], [4.51, 7.88, 1.46], [4.12, 0.24, 0.83], [5.13, 7.11, 6.88], [6.08, 9.48, 2.59], [7.02, 7.93, 8.21], [2.02, 4.63, 4.58], [5.36, 9.52, 6.99], [6.18, 1.49, 6.81], [8.94, 6.49, 9.44], [6.25, 0.17, 4.78], [4.56, 2.89, 1.6], [6.51, 5.35, 8.06]]}}, "density": {"method": "The volume that VASP's r²SCAN gave after the learned potential's quench.", "known_error": "Against 31 measured amorphous metals it was 3% high on average, and its root-mean-square error in a change was 9%.", "g_per_cm3": 7.86}}